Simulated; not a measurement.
{"formula": "Sr2Pt3O8", "space_group": "C2/m", "property": "Seebeck coefficient against doping and temperature", "of": {"carriers": "holes"}, "method": {"name": "Boltzmann equation at a constant relaxation time, on r²SCAN's bands with spin–orbit coupling", "program": "The DFT code and BoltzTraP2 26.3.1", "known_error": "In our only tests with gaps over 1 eV in r²SCAN, on three oxides and TiCoSb, whose gaps reach 2.2 eV, it fell short of all 14 measured coefficients, typically by a third."}, "notes": ["BoltzTraP2 interpolated the bands from 188 k-points that symmetry leaves distinct, and misses further points near the edges by about 1 meV.", "Each mass is that of one parabolic band with as many holes and the same conductivity or Seebeck coefficient.", "The values without an axis are for grains of all orientations side by side. In so low a symmetry the axes are the conductivity's principal ones, which are found anew at each doping and temperature.", "While one sign of carrier conducts, the coefficient depends on how the relaxation time changes with energy, and not on its length. The second set of values has scattering in proportion to the density of states, which in doped crystals missed measurements by more, nearly always falling short, and sometimes had the wrong sign.", "The highest power factor is sought among the dopings of 10¹⁷ to 10²¹ per cm³ that give the coefficient the carriers' own sign, and leave the Fermi level within 0.5 eV of the gap.", "Doping only moves the Fermi level in the static crystal's bands, which is crude at 10²¹ per cm³. Phonon drag and polarons are left out, and whether the crystal can be so doped or so heated isn't calculated.", "The remaining notes are on the crystal's structure and ground state.", "In our tests on compounds of Rh, Ir, Pd, Pt or Au with oxygen or a halogen, the gap in r²SCAN was typically 30 to 50% narrower than HSE06's, which may itself be too wide."], "caution": "Some of these results are doubtful; see the notes after them.", "values": {"net_doping_per_cm3": [1e+18, 1e+19, 1e+20, 1e+21], "seebeck_coefficient_microvolt_per_K": {"300 K": [686, 488, 290, 103], "600 K": [745, 546, 348, 150], "900 K": [749, 577, 379, 180]}, "seebeck_coefficient_with_scattering_by_density_of_states_microvolt_per_K": {"300 K": [656, 458, 261, 72], "600 K": [711, 513, 314, 114], "900 K": [717, 546, 347, 146]}, "seebeck_coefficient_by_axis_microvolt_per_K": {"best conducting": {"300 K": [677, 478, 281, 96], "600 K": [736, 537, 339, 141], "900 K": [752, 567, 369, 169]}, "second": {"300 K": [696, 498, 300, 112], "600 K": [754, 556, 357, 159], "900 K": [727, 584, 386, 187]}, "third": {"300 K": [700, 502, 303, 111], "600 K": [756, 558, 359, 161], "900 K": [766, 591, 393, 195]}}, "conductivity_over_relaxation_time_1e18_per_ohm_m_s": {"300 K": [0.0073, 0.073, 0.73, 7.0], "600 K": [0.0059, 0.059, 0.58, 5.1], "900 K": [0.0043, 0.042, 0.41, 3.7]}, "conductivity_over_relaxation_time_by_axis_1e18_per_ohm_m_s": {"best conducting": {"300 K": [0.013, 0.13, 1.2, 11], "600 K": [0.0094, 0.094, 0.93, 7.9], "900 K": [0.0065, 0.064, 0.63, 5.5]}, "second": {"300 K": [0.0048, 0.048, 0.48, 5.0], "600 K": [0.0042, 0.042, 0.42, 3.8], "900 K": [0.0032, 0.031, 0.31, 2.8]}, "third": {"300 K": [0.0045, 0.045, 0.46, 4.8], "600 K": [0.004, 0.04, 0.4, 3.7], "900 K": [0.0031, 0.03, 0.3, 2.7]}}, "undoped_seebeck_coefficient_microvolt_per_K": {"900 K": -209}, "undoped_seebeck_coefficient_with_scattering_by_density_of_states_microvolt_per_K": {"900 K": -216}, "undoped_seebeck_coefficient_by_axis_microvolt_per_K": {"best conducting": {"900 K": -513}, "second": {"900 K": 50}, "third": {"900 K": -55}}, "undoped_conductivity_over_relaxation_time_1e18_per_ohm_m_s": {"900 K": 0.001}, "undoped_conductivity_over_relaxation_time_by_axis_1e18_per_ohm_m_s": {"best conducting": {"900 K": 0.0013}, "second": {"900 K": 0.0011}, "third": {"900 K": 0.00065}}, "undoped_carriers_of_each_sign_per_cm3": {"900 K": 9.5e+16}, "fermi_level_below_the_valence_band_top_eV": {"300 K": [-0.15, -0.09, -0.03, 0.07], "600 K": [-0.35, -0.23, -0.11, 0.03], "900 K": [-0.57, -0.39, -0.21, -0.02]}, "conductivity_mass_in_electron_masses": {"300 K": [3.9, 3.9, 3.9, 4.0], "600 K": [4.8, 4.8, 4.9, 5.5], "900 K": [6.7, 6.7, 6.8, 7.7]}, "seebeck_mass_in_electron_masses": {"300 K": [4.4, 4.4, 4.4, 3.7], "600 K": [3.5, 3.5, 3.5, 3.1], "900 K": [3.0, 3.0, 2.9, 2.7]}, "highest_power_factor_over_relaxation_time_1e10_W_per_m_K2_s": {"300 K": 8.8, "600 K": 12, "900 K": 12}, "doping_at_that_power_factor_per_cm3": {"300 K": 4e+20, "600 K": 6e+20, "900 K": 8e+20}, "seebeck_coefficient_at_that_power_factor_microvolt_per_K": {"300 K": 165, "600 K": 189, "900 K": 196}, "gap_of_these_bands_eV": 1.49}, "structure": {"cell": {"a": 11.575, "b": 6.306, "c": 5.37, "beta": 110.24}, "sites": [["Sr", "4i", 0.2802, 0, 0.8361], ["Pt", "2a", 0, 0, 0], ["Pt", "4h", 0, 0.2529, 0.5], ["O", "4i", 0.091, 0, 0.4016], ["O", "4i", 0.4031, 0, 0.5545], ["O", "8j", 0.1007, 0.2217, 0.8909]], "relaxed_in": "r²SCAN", "starting_structure": "a calculated one from the Alexandria database"}, "ground_state": {"method": "r²SCAN", "program": "dft", "energy_above_hull_meV_per_atom": 0, "magnetic_order": "none"}, "notes_on_the_results": {"notes": ["The undoped crystal's own electrons and holes change the coefficient by 10 μV/K or more up to 10¹⁸ per cm³ at 900 K, and the second set's often at heavier doping and lower temperature too. Those values hang on the gap, and on giving electrons and holes the same relaxation time. r²SCAN usually makes a gap too narrow. HSE06 gives these bands a gap of 2.90 eV.", "The bands have a gap of 1.49 eV, against a gap of 1.45 eV without spin–orbit coupling.", "Within 0.3 eV of their top, the valence bands have maxima at the zone-boundary point k = (0, 0, 0.5) (one valley) and at the zone-boundary point k = (0, 0, 0.5) (one valley, 0.27 eV lower). Here k is in the reciprocal axes of the conventional cell. Valleys with a barrier of under 15 meV between them count as one.", "The undoped values hang on the gap, and the coefficient above all on the assumption that electrons and holes have the same relaxation time. At 900 K they hold only for a perfect crystal, since a real one's defects can outnumber so few carriers. At 300 and 600 K the gap is too wide for the sums to give them."]}, "run_times": {"this_property": ["r²SCAN+SOC single point with band energies, 2 runs (13 atoms, 60 k-points): 32 s (bands at 67 k-points) and 54 s (bands at 161 k-points) on 16 vCPUs (Intel Xeon).", "BoltzTraP2, band interpolation and Boltzmann transport (13 atoms, 10 bands, 188 irreducible k-points): 4 s on 4 vCPUs (AMD EPYC).", "BoltzTraP2, band interpolation and search for valleys (13 atoms, 10 bands, 188 irreducible k-points): 3 s on 4 vCPUs (AMD EPYC).", "Together these used 23 vCPU-minutes."]}}